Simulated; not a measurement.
{"formula": "YScPdAg", "space_group": "P4mm", "property": "orbital make-up of the electronic states", "method": {"name": "r²SCAN, with Löwdin's projections of the states", "program": "our DFT code", "known_error": "In our tests on 61 crystals, our DFT code and VASP agreed within 0.05 eV on a centre and 1 point on a share nine times in ten, but another choice of orbitals often changes a share by 10 to 60% of itself, and typically moves a centre by 0.1 eV, or by 0.3 for an early metal's d and 0.7 for a metal's p."}, "notes": ["Our DFT code projects the states on free atoms' orbitals, made orthogonal by Löwdin's method, and our own script averages over energy, so counts and shares are approximate.", "A shell's centre is the mean energy of the middle 80% of its filled states, over all its element's atoms, and its marks are the means around their 10% and 90% points. Its count includes its share of the bonds, so a formally empty shell has one too.", "Energies are from the Fermi level, and states are counted down to −12 eV, or −17 for Y 4d and Sc 3d. A shell may have gaps between its marks, so its centre is a mean and needn't be a level. Weight in a distant band can pull a mark far out, and the centre too.", "Densities of states are of both spins, and are converged to about 5%, except beside narrow peaks and in dips. Those at the Fermi level are averaged over about 0.1 eV, so beside a steep edge they take in its tail.", "The rest of the states lies in shells that aren't named, such as most elements' outer s, or in no orbital, as between the atoms. Most metals' empty p shells aren't projected on, so their neighbours' counts and shares take in part of that weight.", "The d shells of Y and Sc are wide enough to take in part of the neighbours' states, so their weight in the filled states and at the Fermi level can be too high."], "values": {"filled_shells": {"Y 4d": {"electrons_per_atom": 2.1, "centre_eV": -2.08, "lower_mark_eV": -4.8, "upper_mark_eV": -0.2}, "Sc 3d": {"electrons_per_atom": 1.8, "centre_eV": -2.01, "lower_mark_eV": -4.9, "upper_mark_eV": -0.2}, "Pd 4d": {"electrons_per_atom": 9.3, "centre_eV": -3.48, "lower_mark_eV": -4.2, "upper_mark_eV": -2.5}, "Ag 4d": {"electrons_per_atom": 9.7, "centre_eV": -5.39, "lower_mark_eV": -5.7, "upper_mark_eV": -4.6}}, "states_at_the_fermi_level_per_eV_per_atom": 0.77, "mean_states_per_eV_per_atom_in_ranges_from_the_fermi_level": {"−1.5 to 0 eV": 0.51, "−0.3 to 0 eV": 0.71, "0 to 0.3 eV": 0.74, "0 to 1.5 eV": 0.97}, "shares_at_the_fermi_level_percent": {"Y 4d": 30, "Sc 3d": 30, "Pd 4d": 7, "Ag 4d": 2, "the rest": 30}, "states_at_the_fermi_level_per_eV_per_atom_of_its_element": {"Y 4d": 0.94, "Sc 3d": 0.94, "Pd 4d": 0.21, "Ag 4d": 0.077}}, "structure": {"cell": {"a": 3.44, "c": 6.999}, "sites": [["Y", "1a", 0, 0, 0], ["Sc", "1a", 0, 0, 0.4764], ["Pd", "1b", 0.5, 0.5, 0.2645], ["Ag", "1b", 0.5, 0.5, 0.713]], "relaxed_in": "r²SCAN", "starting_structure": "a calculated one from the Alexandria database"}, "ground_state": {"method": "r²SCAN", "program": "our DFT code", "energy_above_hull_meV_per_atom": 33, "magnetic_order": "none"}, "notes_on_the_results": {"notes": ["Within 1.5 eV of the Fermi level the density of states, per eV and atom and averaged over about 0.1 eV, is highest (1.62) at +1.05 eV. It stays above half of that from +0.48 to +1.18 eV. Within 1.5 eV of the Fermi level it is lowest (0.22) at −1.35 eV."]}, "run_times": {"this_property": ["Our DFT code, r²SCAN single point with density of states (4 atoms, 500 k-points, 3,610-point k-mesh for the density of states): 29 s on 4 vCPUs (AMD EPYC)."]}}